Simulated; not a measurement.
{"material": "NiAl(110) on Si-ended RuSi(111) (caesium chloride structure)", "family": "metal films on silicides and a germanide", "design": {"metal": "NiAl(110)", "substrate": "RuSi(111):Si"}, "interface": "NiAl(110) on Si-ended RuSi(111) (caesium chloride structure)", "metal_structure": "caesium chloride", "model": "A clean film on a clean face, at 0 K. It is strained to a common cell with at least six of its atoms to a layer, and never to a smaller one or a multiple of that, even where the two lattices match, so it usually meets the face at many different sites. The work of adhesion is the work to part them, or twice the metal's surface energy if that is less. The contact angle follows from it by the Young–Dupré equation.", "method": "r²SCAN+rVV10 with PAW at 450 eV, in the DFT code. The learned potential PET-MAD searched for the face's reconstruction and the film's placing, and DFT relaxed the lowest that it found, with the ceramic's lower half held and the film's outer layers rigid. There is no dipole correction. Each material's crystal and surface energy, and an insulator's band edges, were calculated once beforehand, and aren't among this design's timed runs.", "check_against_measurements": {"summary": "No measurement of wetting was found for these crystals, so the values are unchecked. On insulating oxides and halides, the same method's changes were 0.73 J/m² off, against 0.84 for predicting none.", "properties": {}}, "warnings": ["This face's ending names its highest atoms, or an ionic crystal's highest cation, which needn't make up its whole outer plane.", "The film is perfectly ordered, and none of its elements is let gather at a face. Its contact angle is only formal."], "caution": "Some of these results are doubtful; see the notes after them.", "work_of_adhesion_J_per_m2": 2.78, "work_to_part_J_per_m2": 2.78, "work_to_part_before_sides_relax_J_per_m2": 3.61, "work_to_part_by_PET_MAD_J_per_m2": 2.42, "given_back_as_sides_relax_J_per_m2": {"film": 0.49, "ceramic": 0.35}, "contact_angle_degrees": 67, "metal_surface_energy_J_per_m2": 2.0, "ceramic_surface_energy_mean_of_both_faces_J_per_m2": 2.55, "first_layer_above_highest_ceramic_atom_angstrom": 1.7, "first_layer_to_nearest_ceramic_atom": {"Al–Ru": {"least_angstrom": 2.62, "mean_angstrom": 2.95, "film_atoms": 10, "film_atoms_near_the_least": 6, "near_means_within_angstrom": 0.35}, "Al–Si": {"least_angstrom": 2.36, "mean_angstrom": 2.54, "film_atoms": 10, "film_atoms_near_the_least": 9, "near_means_within_angstrom": 0.35}, "Ni–Ru": {"least_angstrom": 2.68, "mean_angstrom": 2.92, "film_atoms": 10, "film_atoms_near_the_least": 7, "near_means_within_angstrom": 0.35}, "Ni–Si": {"least_angstrom": 2.17, "mean_angstrom": 2.31, "film_atoms": 10, "film_atoms_near_the_least": 9, "near_means_within_angstrom": 0.35}}, "in_the_top_angstrom_of_a_cell_of_the_bare_face": "1 Si and 1 Ru", "area_angstrom2": 117.2, "film_principal_strains": [0.0607, -0.0431], "angle_as_laid_between_film_shortest_in_plane_bond_and_face_shortest_repeat_degrees": 4.0, "k_mesh": [3, 2, 1], "crystals": ["RuSi is indexed in Pm-3m, with a = 2.908 Å, as DFT relaxed it. It started from the Materials Project's entry mp-381, which PET-MAD relaxed first.", "NiAl is indexed in Pm-3m, with a = 2.857 Å, as DFT relaxed it. It started from the Crystallography Open Database's entry 9008802, which PET-MAD relaxed first."], "structure_relaxed_by_PET_MAD": {"cell_angstrom": [[-4.113, 7.123, 0.0], [-10.282, -10.685, 0.0], [0.0, 0.0, 26.147]], "elements": ["Ru", "Ru", "Ru", "Ru", "Ru", "Ru", "Ru", "Ru", "Si", "Si", "Si", "Si", "Si", "Si", "Si", "Si", "Ru", "Ru", "Ru", "Ru", "Ru", "Ru", "Ru", "Ru", "Si", "Si", "Si", "Si", "Si", "Si", "Si", "Si", "Ru", "Ru", "Ru", "Ru", "Ru", "Ru", "Ru", "Ru", "Si", "Si", "Si", "Si", "Si", "Si", "Si", "Si", "Ru", "Ru", "Ru", "Ru", "Ru", "Ru", "Ru", "Ru", "Si", "Si", "Si", "Si", "Si", "Si", "Si", "Si", "Ru", "Ru", "Ru", "Ru", "Ru", "Ru", "Ru", "Ru", "Si", "Si", "Si", "Si", "Si", "Si", "Si", "Si", "Al", "Al", "Al", "Al", "Al", "Al", "Al", "Al", "Al", "Al", "Ni", "Ni", "Ni", "Ni", "Ni", "Ni", "Ni", "Ni", "Ni", "Ni", "Al", "Al", "Al", "Al", "Al", "Al", "Al", "Al", "Al", "Al", "Ni", "Ni", "Ni", "Ni", "Ni", "Ni", "Ni", "Ni", "Ni", "Ni", "Al", "Al", "Al", "Al", "Al", "Al", "Al", "Al", "Al", "Al", "Ni", "Ni", "Ni", "Ni", "Ni", "Ni", "Ni", "Ni", "Ni", "Ni", "Al", "Al", "Al", "Al", "Al", "Al", "Al", "Al", "Al", "Al", "Ni", "Ni", "Ni", "Ni", "Ni", "Ni", "Ni", "Ni", "Ni", "Ni"], "positions_angstrom": [[-6.169, -1.187, 5.5], [-4.113, 2.374, 5.5], [-12.338, -4.749, 5.5], [-8.226, 2.374, 5.5], [-2.056, -1.187, 5.5], [-10.282, -8.311, 5.5], [-8.226, -4.749, 5.5], [-10.282, -1.187, 5.5], [-10.282, -3.562, 6.13], [-8.226, -0.0, 6.13], [-6.169, 3.562, 6.13], [-8.226, -7.124, 6.13], [-6.169, -3.562, 6.13], [-4.113, -0.0, 6.13], [-2.056, 3.562, 6.13], [-0.0, -0.0, 6.13], [-8.225, -2.374, 7.111], [-6.169, 1.187, 7.111], [-4.113, 4.749, 7.111], [-6.169, -5.936, 7.111], [-4.113, -2.374, 7.111], [-2.056, 1.187, 7.111], [-10.282, -5.936, 7.111], [-12.338, -2.374, 7.111], [-6.169, -1.187, 7.823], [-4.113, 2.374, 7.823], [-12.338, -4.749, 7.823], [-8.225, 2.374, 7.823], [-2.056, -1.187, 7.823], [-10.282, -8.311, 7.823], [-8.225, -4.749, 7.823], [-10.282, -1.187, 7.823], [-10.282, -3.562, 8.686], [-8.225, 0.0, 8.686], [-6.169, 3.562, 8.686], [-8.225, -7.123, 8.686], [-6.169, -3.562, 8.686], [-4.113, 0.0, 8.686], [-2.056, 3.562, 8.686], [0.0, 0.0, 8.686], [-8.229, -2.399, 9.495], [-6.15, 1.174, 9.501], [-4.105, 4.76, 9.468], [-6.165, -5.944, 9.44], [-4.102, -2.38, 9.504], [-2.069, 1.216, 9.51], [-10.297, -5.914, 9.508], [-12.346, -2.381, 9.492], [-6.212, -1.219, 10.403], [-4.114, 2.346, 10.396], [-12.314, -4.729, 10.357], [-8.17, 2.343, 10.318], [-2.094, -1.097, 10.314], [-10.321, -8.309, 10.381], [-8.241, -4.714, 10.39], [-10.231, -1.264, 10.349], [-10.28, -3.56, 11.222], [-8.199, -0.088, 11.226], [-6.187, 3.541, 11.194], [-8.257, -7.139, 11.221], [-6.17, -3.576, 11.133], [-4.091, -0.012, 11.245], [-12.362, -7.058, 11.268], [-10.341, -10.599, 11.278], [-8.208, -2.465, 12.278], [-6.117, 1.098, 12.13], [-4.211, 4.852, 11.871], [-6.152, -6.003, 11.851], [-4.054, -2.453, 11.978], [-2.089, 1.33, 12.217], [-10.286, -5.9, 12.056], [-12.346, -2.364, 12.018], [-6.033, -1.281, 12.804], [-4.338, 2.68, 12.796], [-12.511, -4.814, 12.774], [-8.245, 2.039, 12.683], [-2.161, -1.043, 12.68], [-10.165, -8.168, 12.798], [-8.015, -4.965, 12.886], [-10.331, -1.163, 12.722], [-8.18, 2.845, 14.895], [-9.145, 7.432, 14.535], [-10.293, 0.845, 14.479], [-11.439, 5.008, 14.742], [-12.332, -1.468, 14.54], [-13.702, 3.206, 14.505], [-14.498, -3.702, 14.538], [-15.458, 0.947, 14.566], [-16.485, -5.931, 14.693], [-17.304, -1.265, 14.694], [-8.842, 5.125, 14.64], [-5.568, 2.527, 14.732], [-10.094, 3.32, 13.406], [-7.565, 0.541, 14.538], [-13.046, 0.896, 14.604], [-9.684, -1.598, 14.747], [-14.908, -1.379, 14.849], [-12.077, -3.815, 14.701], [-16.935, -3.606, 14.69], [-13.897, -6.061, 14.542], [-9.834, 3.981, 16.642], [-6.676, 1.463, 16.656], [-11.894, 1.957, 16.535], [-8.682, -0.555, 16.617], [-13.854, -0.224, 16.661], [-10.893, -2.698, 16.634], [-15.975, -2.461, 16.71], [-12.925, -4.929, 16.636], [-7.746, 6.101, 16.641], [-14.865, -7.065, 16.643], [-7.144, 3.806, 16.712], [-18.498, -2.274, 16.636], [-9.323, 1.675, 16.662], [-10.278, 6.288, 16.581], [-11.281, -0.317, 16.476], [-12.501, 4.216, 16.702], [-13.425, -2.589, 16.624], [-14.476, 2.093, 16.594], [-15.446, -4.765, 16.628], [-16.434, -0.094, 16.618], [-8.253, 2.756, 18.626], [-9.282, 7.386, 18.626], [-10.31, 0.618, 18.626], [-11.338, 5.249, 18.626], [-12.366, -1.518, 18.626], [-13.394, 3.112, 18.626], [-14.422, -3.656, 18.626], [-15.451, 0.975, 18.626], [-16.479, -5.793, 18.626], [-17.507, -1.162, 18.626], [-8.768, 5.071, 18.626], [-5.683, 2.578, 18.626], [-10.824, 2.934, 18.626], [-7.739, 0.44, 18.626], [-12.88, 0.797, 18.626], [-9.796, -1.697, 18.626], [-14.936, -1.34, 18.626], [-11.852, -3.834, 18.626], [-16.993, -3.477, 18.626], [-13.908, -5.971, 18.626], [-9.796, 4.002, 20.647], [-6.711, 1.509, 20.647], [-11.852, 1.865, 20.647], [-8.768, -0.628, 20.647], [-13.908, -0.272, 20.647], [-10.824, -2.765, 20.647], [-15.965, -2.409, 20.647], [-12.88, -4.902, 20.647], [-7.739, 6.139, 20.647], [-14.936, -7.039, 20.647], [-7.225, 3.824, 20.647], [-18.535, -2.231, 20.647], [-9.282, 1.687, 20.647], [-10.31, 6.317, 20.647], [-11.338, -0.45, 20.647], [-12.366, 4.18, 20.647], [-13.394, -2.587, 20.647], [-14.422, 2.043, 20.647], [-15.451, -4.724, 20.647], [-16.479, -0.094, 20.647]]}, "structure_relaxed_by_DFT": {"cell_angstrom": [[-4.113, 7.123, 0.0], [-10.282, -10.685, 0.0], [0.0, 0.0, 26.147]], "elements": ["Ru", "Ru", "Ru", "Ru", "Ru", "Ru", "Ru", "Ru", "Si", "Si", "Si", "Si", "Si", "Si", "Si", "Si", "Ru", "Ru", "Ru", "Ru", "Ru", "Ru", "Ru", "Ru", "Si", "Si", "Si", "Si", "Si", "Si", "Si", "Si", "Ru", "Ru", "Ru", "Ru", "Ru", "Ru", "Ru", "Ru", "Si", "Si", "Si", "Si", "Si", "Si", "Si", "Si", "Ru", "Ru", "Ru", "Ru", "Ru", "Ru", "Ru", "Ru", "Si", "Si", "Si", "Si", "Si", "Si", "Si", "Si", "Ru", "Ru", "Ru", "Ru", "Ru", "Ru", "Ru", "Ru", "Si", "Si", "Si", "Si", "Si", "Si", "Si", "Si", "Al", "Al", "Al", "Al", "Al", "Al", "Al", "Al", "Al", "Al", "Ni", "Ni", "Ni", "Ni", "Ni", "Ni", "Ni", "Ni", "Ni", "Ni", "Al", "Al", "Al", "Al", "Al", "Al", "Al", "Al", "Al", "Al", "Ni", "Ni", "Ni", "Ni", "Ni", "Ni", "Ni", "Ni", "Ni", "Ni", "Al", "Al", "Al", "Al", "Al", "Al", "Al", "Al", "Al", "Al", "Ni", "Ni", "Ni", "Ni", "Ni", "Ni", "Ni", "Ni", "Ni", "Ni", "Al", "Al", "Al", "Al", "Al", "Al", "Al", "Al", "Al", "Al", "Ni", "Ni", "Ni", "Ni", "Ni", "Ni", "Ni", "Ni", "Ni", "Ni"], "positions_angstrom": [[-6.169, -1.187, 5.5], [-4.113, 2.374, 5.5], [-12.338, -4.749, 5.5], [-8.226, 2.374, 5.5], [-2.056, -1.187, 5.5], [-10.282, -8.311, 5.5], [-8.226, -4.749, 5.5], [-10.282, -1.187, 5.5], [-10.282, -3.562, 6.13], [-8.226, -0.0, 6.13], [-6.169, 3.562, 6.13], [-8.226, -7.124, 6.13], [-6.169, -3.562, 6.13], [-4.113, -0.0, 6.13], [-2.056, 3.562, 6.13], [-0.0, -0.0, 6.13], [-8.225, -2.374, 7.111], [-6.169, 1.187, 7.111], [-4.113, 4.749, 7.111], [-6.169, -5.936, 7.111], [-4.113, -2.374, 7.111], [-2.056, 1.187, 7.111], [-10.282, -5.936, 7.111], [-12.338, -2.374, 7.111], [-6.169, -1.187, 7.823], [-4.113, 2.374, 7.823], [-12.338, -4.749, 7.823], [-8.225, 2.374, 7.823], [-2.056, -1.187, 7.823], [-10.282, -8.311, 7.823], [-8.225, -4.749, 7.823], [-10.282, -1.187, 7.823], [-10.282, -3.562, 8.686], [-8.225, 0.0, 8.686], [-6.169, 3.562, 8.686], [-8.225, -7.123, 8.686], [-6.169, -3.562, 8.686], [-4.113, 0.0, 8.686], [-2.056, 3.562, 8.686], [0.0, 0.0, 8.686], [-8.228, -2.402, 9.476], [-6.149, 1.173, 9.494], [-4.106, 4.76, 9.455], [-6.161, -5.95, 9.431], [-4.1, -2.374, 9.49], [-2.068, 1.219, 9.489], [-10.297, -5.913, 9.495], [-12.342, -2.381, 9.483], [-6.216, -1.229, 10.399], [-4.101, 2.343, 10.395], [-12.318, -4.723, 10.369], [-8.17, 2.35, 10.326], [-2.096, -1.078, 10.32], [-10.321, -8.301, 10.375], [-8.24, -4.718, 10.382], [-10.221, -1.269, 10.36], [-10.271, -3.56, 11.199], [-8.195, -0.099, 11.189], [-6.185, 3.534, 11.178], [-8.254, -7.134, 11.18], [-6.168, -3.576, 11.11], [-4.09, -0.008, 11.221], [-12.355, -7.065, 11.213], [-10.33, -10.598, 11.222], [-8.201, -2.486, 12.275], [-6.097, 1.105, 12.09], [-4.227, 4.853, 11.844], [-6.155, -6.001, 11.826], [-4.053, -2.432, 11.957], [-2.06, 1.35, 12.232], [-10.292, -5.881, 12.03], [-12.346, -2.361, 11.994], [-6.045, -1.262, 12.799], [-4.306, 2.669, 12.786], [-12.524, -4.83, 12.779], [-8.236, 1.98, 12.693], [-2.154, -1.025, 12.678], [-10.134, -8.146, 12.796], [-8.03, -4.984, 12.872], [-10.327, -1.171, 12.719], [-8.18, 2.84, 14.89], [-9.113, 7.453, 14.505], [-10.293, 0.845, 14.476], [-11.447, 4.99, 14.725], [-12.318, -1.49, 14.543], [-13.687, 3.19, 14.53], [-14.494, -3.686, 14.499], [-15.453, 0.952, 14.563], [-16.476, -5.919, 14.697], [-17.292, -1.259, 14.695], [-8.867, 5.126, 14.631], [-5.552, 2.549, 14.723], [-10.074, 3.309, 13.364], [-7.51, 0.523, 14.514], [-13.054, 0.869, 14.58], [-9.692, -1.609, 14.75], [-14.89, -1.362, 14.842], [-12.083, -3.833, 14.706], [-16.921, -3.599, 14.692], [-13.887, -6.04, 14.557], [-9.843, 3.975, 16.618], [-6.666, 1.464, 16.633], [-11.901, 1.94, 16.516], [-8.669, -0.553, 16.588], [-13.832, -0.221, 16.641], [-10.904, -2.701, 16.615], [-15.965, -2.458, 16.691], [-12.927, -4.928, 16.619], [-7.745, 6.094, 16.608], [-14.853, -7.063, 16.624], [-7.134, 3.803, 16.698], [-18.496, -2.28, 16.609], [-9.334, 1.669, 16.659], [-10.272, 6.294, 16.536], [-11.244, -0.324, 16.458], [-12.512, 4.21, 16.69], [-13.431, -2.592, 16.61], [-14.476, 2.09, 16.584], [-15.434, -4.761, 16.598], [-16.409, -0.091, 16.608], [-8.25, 2.757, 18.599], [-9.278, 7.388, 18.599], [-10.307, 0.62, 18.599], [-11.335, 5.25, 18.599], [-12.363, -1.517, 18.599], [-13.391, 3.113, 18.599], [-14.419, -3.654, 18.599], [-15.448, 0.976, 18.599], [-16.476, -5.791, 18.599], [-17.504, -1.161, 18.599], [-8.764, 5.072, 18.599], [-5.68, 2.579, 18.599], [-10.821, 2.935, 18.599], [-7.736, 0.442, 18.599], [-12.877, 0.798, 18.599], [-9.793, -1.695, 18.599], [-14.933, -1.339, 18.599], [-11.849, -3.832, 18.599], [-16.99, -3.476, 18.599], [-13.905, -5.969, 18.599], [-9.793, 4.004, 20.619], [-6.708, 1.511, 20.619], [-11.849, 1.867, 20.619], [-8.764, -0.626, 20.619], [-13.905, -0.27, 20.619], [-10.821, -2.763, 20.619], [-15.962, -2.407, 20.619], [-12.877, -4.9, 20.619], [-7.736, 6.141, 20.619], [-14.933, -7.037, 20.619], [-7.222, 3.826, 20.619], [-18.532, -2.229, 20.619], [-9.278, 1.689, 20.619], [-10.307, 6.319, 20.619], [-11.335, -0.448, 20.619], [-12.363, 4.182, 20.619], [-13.391, -2.585, 20.619], [-14.419, 2.045, 20.619], [-15.448, -4.722, 20.619], [-16.476, -0.092, 20.619]]}, "notes_on_the_results": {"warnings": ["The first layer has been pulled out of shape. For 1 of its 10 Ni, the nearest atom of the film's other layers is 3.33 Å away, against 2.51 Å as it was laid. Parting the film just behind that layer wasn't calculated."]}, "run_times": ["search of a film's placings with PET-MAD (160 atoms): 205 s on 16 vCPUs (AMD EPYC).", "r²SCAN+rVV10 relaxation of a slab, 5 runs (80 to 160 atoms): 69 to 1,945 s each on 16 vCPUs (AMD EPYC, Intel Xeon)."]}